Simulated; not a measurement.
{"formula": "Hf2WNi", "space_group": "P4/mmm", "property": "orbital make-up of the electronic states", "method": {"name": "r²SCAN, with Löwdin's projections of the states", "program": "our DFT code", "known_error": "In our tests on 61 crystals, our DFT code and VASP agreed within 0.05 eV on a centre and 1 point on a share nine times in ten, but another choice of orbitals often changes a share by 10 to 60% of itself, and typically moves a centre by 0.1 eV, or by 0.3 for an early metal's d and 0.7 for a metal's p."}, "notes": ["Our DFT code projects the states on free atoms' orbitals, made orthogonal by Löwdin's method, and our own script averages over energy, so counts and shares are approximate.", "A shell's centre is the mean energy of the middle 80% of its filled states, over all its element's atoms, and its marks are the means around their 10% and 90% points. Its count includes its share of the bonds, so a formally empty shell has one too.", "Energies are from the Fermi level, and states are counted down to −12 eV, or −17 for Hf 5d and W 5d. A shell may have gaps between its marks, so its centre is a mean and needn't be a level. Weight in a distant band can pull a mark far out, and the centre too.", "Densities of states are of both spins, and are converged to about 5%, except beside narrow peaks and in dips. Those at the Fermi level are averaged over about 0.1 eV, so beside a steep edge they take in its tail.", "The rest of the states lies in shells that aren't named, such as most elements' outer s, or in no orbital, as between the atoms. Most metals' empty p shells aren't projected on, so their neighbours' counts and shares take in part of that weight.", "These states are calculated without spin–orbit coupling, which would split Hf 5d and W 5d."], "structure": {"cell": {"a": 3.267, "c": 6.421}, "sites": [["Hf", "2g", 0, 0, 0.2545], ["W", "1c", 0.5, 0.5, 0], ["Ni", "1d", 0.5, 0.5, 0.5]], "relaxed_in": "r²SCAN", "starting_structure": "a calculated one from the Alexandria database"}, "values": {"filled_shells": {"Hf 5d": {"electrons_per_atom": 3.1, "centre_eV": -2.26, "lower_mark_eV": -4.2, "upper_mark_eV": -0.5}, "W 5d": {"electrons_per_atom": 5.1, "centre_eV": -1.78, "lower_mark_eV": -3.8, "upper_mark_eV": -0.4}, "Ni 3d": {"electrons_per_atom": 8.8, "centre_eV": -2.2, "lower_mark_eV": -3.2, "upper_mark_eV": -1.2}}, "states_at_the_fermi_level_per_eV_per_atom": 0.78, "mean_states_per_eV_per_atom_in_ranges_from_the_fermi_level": {"−1.5 to 0 eV": 1.08, "−0.3 to 0 eV": 0.81, "0 to 0.3 eV": 0.79, "0 to 1.5 eV": 0.69}, "shares_at_the_fermi_level_percent": {"Hf 5d": 38, "W 5d": 31, "Ni 3d": 16, "the rest": 16}, "states_at_the_fermi_level_per_eV_per_atom_of_its_element": {"Hf 5d": 0.59, "W 5d": 0.95, "Ni 3d": 0.5}}, "ground_state": {"method": "r²SCAN", "program": "our DFT code", "energy_above_hull_meV_per_atom": 170, "magnetic_order": "none"}, "notes_on_the_results": {"notes": ["Within 1.5 eV of the Fermi level the density of states, per eV and atom and averaged over about 0.1 eV, is highest (1.49) at the lower end of that range. Within 1.5 eV of the Fermi level it is lowest (0.19) at +1.45 eV."]}, "run_times": {"this_property": ["Our DFT code, r²SCAN single point with density of states (4 atoms, 726 k-points, 4,000-point k-mesh for the density of states): 31 s on 4 vCPUs (Intel Xeon)."]}}